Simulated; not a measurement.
{"formula": "Zr2Co12P7", "space_group": "P-6", "property": "relaxed structure and formation energy", "method": {"name": "r²SCAN", "program": "dft", "known_error": "On magnetic metals in our tests, it missed measured formation enthalpies by 0.08 eV per atom and volumes by 2% on average. Its competing phases and elements may have used any of our builds. Put on one zero, their energies agreed within 0.13 meV per atom in nine of ten, but about one magnetic run in fifty ended in another state."}, "notes": ["A learned potential took the relaxation's first steps, and DFT finished it. No distortion of lower symmetry was looked for, except any that an order of spins or orbitals brings, so the crystal may be unstable against one.", "The hull is built from a list of measured and predicted phases of these elements, in the same method. Most of those were relaxed by a learned potential and then loosely by DFT, which in a few left the potential's cell as it was.", "In our tests the cohesive energies of 22 transition metals missed by 0.4 eV per atom on average, and a compound carries its elements' errors in proportion.", "The states at the Fermi level are averaged over about 0.1 eV.", "A label such as Zr1 counts that element's sites, in the structure's order.", "The formation energy is relative to ω-Zr (lower in r²SCAN than its usual form), ferromagnetic fcc Co (lower in r²SCAN than its usual form) and black P (measured enthalpies usually start from red P or else from white P, which lies higher).", "Our list of phases has no other structure of this formula, so none was compared.", "r²SCAN puts the magnetic metals Cr, Fe and Co too low in energy beside many of their compounds, so one that has been made can seem unstable, most of all where that element is among its competing phases. In our tests, the formation energies of CoSb, Co₂P, Zr₂Co, HfCo₂, FeGe, FeSi and Cr₃Si lay about 0.1 to 0.2 eV per atom above measured ones, but those of Pt's alloys with Cr or Fe (CrPt₃, FePt, FePt₃ and Fe₃Pt) lay about as far below.", "r²SCAN can give a metal moments that are too large, or that the real one lacks, and can choose the wrong order."], "values": {"formation_energy_eV_per_atom": -0.728, "energy_above_hull_meV_per_atom": 0, "cohesive_energy_eV_per_atom": 5.1, "band_gap_eV": 0.0, "states_at_fermi_level_per_eV_per_atom": 0.34, "unenhanced_sommerfeld_coefficient_mJ_per_K2_per_mol_of_atoms": 0.79, "density_g_per_cm3": 7.66, "volume_Å3_per_atom": 11.42, "magnetic_order": "ferromagnetic", "kind_of_order_is_decided_in_this_method": true, "net_moment_μB_per_formula_unit": 7.36, "dimensions_of_bonding": 3, "is_polar": false, "nearest_neighbours_Å": {"Co–P": 2.11, "Zr–P": 2.76}, "neighbours": {"Zr1 and Zr2": "6 P at 2.76 to 2.77 Å, 12 Co at 2.85 to 3.32 Å and 2 Zr at 3.55 Å [ZrP₆ trigonal prism; 3 more P at 3.68 to 3.69 Å]", "Co1 and Co3": "4 P at 2.17 to 2.29 Å, 5 Co at 2.48 to 2.66 Å and 3 Zr at 2.85 to 3.14 Å [CoP₄ tetrahedron, angles 101 to 114°]", "Co2": "4 P (1 at 2.11, 1 at 2.18 and 2 at 2.25 Å), 7 Co (1 at 2.48, 2 at 2.53 and 4 at 2.65 Å) and 1 Zr at 3.00 Å [CoP₄ tetrahedron, angles 98 to 115°]", "Co4": "5 P (1 at 2.23, 2 at 2.42 and 2 at 2.52 Å) and 7 Co (1 at 2.57, 4 at 2.65 and 2 at 2.66 Å)", "P1": "9 Co (3 at 2.11 and 6 at 2.52 Å)", "P2 and P3": "7 Co at 2.17 to 2.42 Å and 2 Zr at 2.76 to 2.77 Å"}, "lowest_mixture_of_other_formulas": [{"formula": "Zr5Co19P12", "space_group": "P-62m", "share_of_atoms": 0.686, "formation_energy_eV_per_atom": -0.844, "structure_is_from": "the Materials Project"}, {"formula": "Co2P", "space_group": "Fm-3m", "share_of_atoms": 0.314, "formation_energy_eV_per_atom": -0.455, "structure_is_by_analogy": true}], "energy_above_that_mixture_meV_per_atom": -7}, "structure": {"cell": {"a": 8.836, "c": 3.546}, "sites": [["Zr", "1a", 0, 0, 0], ["Zr", "1d", "1/3", "2/3", 0.5], ["Co", "3j", 0.1027, 0.3958, 0], ["Co", "3j", 0.3921, 0.2136, 0], ["Co", "3k", 0.0507, 0.7698, 0.5], ["Co", "3k", 0.5348, 0.1003, 0.5], ["P", "1e", "2/3", "1/3", 0], ["P", "3j", 0.0775, 0.6281, 0], ["P", "3k", 0.2588, 0.0419, 0.5]], "relaxed_in": "r²SCAN", "before_relaxation": {"source": "a calculated one from the Materials Project", "space_group": "P-6", "cell": {"a": 8.839, "c": 3.543}, "sites": [["Zr", "1a", 0, 0, 0], ["Zr", "1d", "1/3", "2/3", 0.5], ["Co", "3j", 0.1028, 0.3958, 0], ["Co", "3j", 0.3918, 0.2135, 0], ["Co", "3k", 0.0507, 0.7698, 0.5], ["Co", "3k", 0.5347, 0.1001, 0.5], ["P", "1e", "2/3", "1/3", 0], ["P", "3j", 0.0775, 0.6282, 0], ["P", "3k", 0.2588, 0.0419, 0.5]]}}, "notes_on_the_results": {"notes": ["Through its 6 P, each Zr shares faces with 2 Zr, edges with 12 Co, and corners with 18 Co. Through their 4 P, Co1 and Co3 each share edges with 3 Zr and 5 Co, and corners with 2 Zr and 14 Co (Co–P–Co 101 to 145°). Through its 4 P, Co2 shares edges with 1 Zr and 7 Co, and corners with 4 Zr and 12 Co (Co–P–Co 104 to 145°). Through its 5 P, Co4 shares edges with 1 Zr and 11 Co, and corners with 4 Zr and 12 Co (Co–P–Co 114 to 139°).", "The Co₂P in the mixture lies 50 meV per atom below a measured form, which is in space group Pnma (COD 9009202).", "The relaxed crystal is itself among the listed phases, one from the Materials Project, and the Materials Project or the COD lists a sample in its space group."]}, "run_times": {"relaxation_and_ground_state": ["r²SCAN single point (21 atoms, 63 k-points, spin-polarised): 38 s on 4 vCPUs (AMD EPYC).", "r²SCAN single point, 9 runs: from 7 s (21 atoms, 275 k-points, light settings) to 4.3 min (42 atoms, 150 k-points, spin-polarised, light settings) on 16 vCPUs (AMD EPYC), summing to 13 min.", "r²SCAN relaxation, 3 runs (21 atoms, 275 k-points, spin-polarised): from 47 s (6 steps) to 1.9 min (5 steps) on 16 vCPUs (AMD EPYC), summing to 4.4 min.", "r²SCAN single point, 11 runs (spin-polarised, light settings): from 45 s (21 atoms, 275 k-points) to 13 min (42 atoms, 150 k-points) on 16 vCPUs (AMD EPYC), summing to 38 min.", "r²SCAN single point with band energies, 2 runs (21 atoms, 504 k-points, spin-polarised): 58 s (bands at 19 k-points) and 96 s (bands at 144 k-points) on 16 vCPUs (AMD EPYC).", "Together these used 16 vCPU-hours."]}}